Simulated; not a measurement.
{"formula": "CaB3O4(OH)3", "space_group": "P2_1/c", "property": "large polarons", "method": {"name": "r²SCAN, by Fröhlich's model and Feynman's solution of it, from the band masses, the Born charges and the vibrations at Γ", "program": "dft", "known_error": "In our tests on six simple semiconductors and halides, the electrons' coupling lay within 20% of the value that follows from measurements in five (listed by Devreese, arXiv:cond-mat/0004497) and was half of it in CuCl (whose measured phonon we took from memory), and holes, edges of d or f bands and compounds of Pb, Bi or Po weren't tested."}, "notes": ["Masses are in electron masses, at the polar phonons' energy from each band edge, and α is the Fröhlich coupling. The model leaves out short-range forces, which can trap a carrier whatever its α.", "The remaining notes are on the crystal's structure and ground state.", "The gap in r²SCAN is typically 20 to 30% too narrow, by our tests."], "structure": {"cell": {"a": 7.225, "b": 8.113, "c": 8.356, "beta": 98.13}, "sites": [["Ca", "4e", 0.0745, 0.2074, 0.3869], ["H", "4e", 0.1346, 0.6153, 0.4219], ["H", "4e", 0.3134, 0.5487, 0.116], ["H", "4e", 0.3525, 0.0474, 0.9335], ["B", "4e", 0.2208, 0.648, 0.8878], ["B", "4e", 0.3108, 0.039, 0.168], ["B", "4e", 0.4845, 0.1911, 0.7165], ["O", "4e", 0.0765, 0.7218, 0.3832], ["O", "4e", 0.1684, 0.5452, 0.7455], ["O", "4e", 0.2023, 0.5453, 0.0366], ["O", "4e", 0.2445, 0.0552, 0.994], ["O", "4e", 0.3389, 0.2075, 0.2406], ["O", "4e", 0.4028, 0.7234, 0.8965], ["O", "4e", 0.4906, 0.5499, 0.6927]], "relaxed_in": "r²SCAN", "starting_structure": "a measured one from the Crystallography Open Database"}, "values": {"electron_frohlich_coupling": 2.43, "electron_polaron_binding_meV": 200, "electron_polaron_mass_m_e": 1.0, "hole_frohlich_coupling": null, "hole_polaron_binding_meV": null, "hole_polaron_mass_m_e": null, "mean_longitudinal_polar_phonon_meV": 79}, "ground_state": {"method": "r²SCAN", "program": "dft", "energy_above_hull_meV_per_atom": 0, "magnetic_order": "none"}, "notes_on_the_results": {"notes": ["ε∞ is 2.62 and ε₀ is 6.07, and 1/ε∞ − 1/ε₀, as a mean over directions, is 0.217. The longitudinal polar modes that screen most lie between 22 and 179 meV. One mean stands for them only roughly.", "Electrons, at Γ: the conductivity mass is 0.63, and α uses ⟨√m⟩² = 0.62. Summed over the polar modes, α is 2.43, and with a mean phonon of 80 meV the length √(ħ/2mω) is 8.8 Å. The polaron is bound by 200 meV, and its mass is 1.0.", "Holes, at Γ: the conductivity mass is 11, and α uses ⟨√m⟩² = 7.8. Summed over the polar modes, α is 8.63, and with a mean phonon of 80 meV the length √(ħ/2mω) is 2.5 Å. The polaron is bound by 859 meV, and its mass is 720. With the band's anisotropy, the coupling adds to the polaron's mass, to first order, as α = 9.82 would in a round band. The polaron's binding and mass are unsure, since so strongly coupled a carrier may well trap itself and hop, which a large polaron's model doesn't describe. Many carriers would lie further from the edge than the band was followed, so the conductivity mass and the polaron's mass are rough. None of these numbers for the holes counts as a value, since in r²SCAN another valley, or a flat stretch of the band, lies within 0.05 eV of their edge, and the model leaves that out.", "Each band within 0.12 eV of an edge is calculated out to 0.4 Å⁻¹ from it, and interpolated smoothly between the calculated directions. The conductivity mass is from the carriers' mean squared speed in those bands, by Boltzmann's weights. Their kT is set to two fifths of the phonons' energy, so that a parabolic band's current would be carried at that energy.", "For the coupling and the range of masses, a band is taken as a parabola in each direction, which understates α and the polaron's mass where it flattens further out. Where it doesn't reach the phonons' energy, the parabola is fitted where it comes nearest to that, and is rough. In the coupling, a split-off band counts by its Boltzmann factor at 300 K, or is left out if it's over 0.04 eV away and flat in some direction. A polaron's mass is the conductivity mass times the factor that Feynman's whole solution gives for the ellipsoid that best fits its band."]}, "run_times": {"this_property": ["r²SCAN DFPT Γ-point phonons, permittivity and Born charges with their ground state (56 atoms, 24 k-points, further k-points of its own for the field's response): 5.2 min on 16 vCPUs (Intel Xeon).", "r²SCAN single point with band energies (56 atoms, 24 k-points, bands at 105 k-points): 47 s on 16 vCPUs (Intel Xeon).", "Together these used 96 vCPU-minutes."]}}